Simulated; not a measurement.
{"material": "amorphous SiO₂/largely crystalline HfO₂ with an oxide layer of 50% La and 50% Lu", "family": "dipole layers between amorphous silica and largely crystalline hafnia", "design": {"dopant": "La", "codopant": "Lu", "share": 50}, "added_cations_1e14_per_cm2": {"La": 3.63, "Lu": 3.63}, "method": "Learned potentials made this structure. NEP89 quenched the two films, and PET-MAD relaxed them, and then, with every mass set to 25 u, melted the middle of the stack at 5000 K, held it at 3200 K for 4.5 ps, cooled it to 1400 K in 9 ps and then to 100 K, and relaxed it. r²SCAN at 500 eV (PAW, Γ point, dipole correction) then relaxed it for up to 12 steps, towards 0.12 eV/Å. Atoms tagged 0 stayed where the potentials put them, and those tagged 2 moved as one body. The undoped stacks' and crystalline oxides' values were calculated beforehand in the DFT code, with the same PAW files. A threshold shift is the vacuum step of a blank, which is the same stack with a layer of HfO₂, less this stack's.", "check_against_measurements": "This method missed its check: for six elements, differences between mean shifts were 0.32 V off, where 0.25 was allowed and predicting no change gives 0.44. That supports a large change's direction, and not its size. The other quantities are unchecked. No measured shift was compared for Lu.", "limits": "There is no silicon channel, gate metal or fixed charge, and the layer was put at the interface by hand. The potentials have no explicit long-range electrostatics. PET-MAD's energies favour large dipoles more than r²SCAN's do, so it probably exaggerates differences between layers. The slab's free faces can set its gap. The melt's height is fixed by an assumed volume for each oxide, which the added thickness mostly repeats.", "note": "This is one small glass. Its step scatters from glass to glass by 0.6 to 1.2 V, depending on the layer, so only the mean of many is a prediction. A state's shares are as the DFT code divides it among the atoms, and another division would give other shares.", "zero_of_the_shifts": "The blank only adds HfO₂ to HfO₂, which should shift nothing, yet its vacuum step lies 0.26 ± 0.05 V from that of the stack with no layer, for an unknown cause. So the zero of these shifts is unsure by about that much, and those from the blank were mostly more negative than the measured ones.", "threshold_shift_of_all_cells_V": {"mean": -0.413, "standard_error": 0.068, "cells": 128, "mean_from_the_stack_with_no_layer": -0.148}, "r2SCAN": {"vacuum_step_hafnia_less_silica_eV": -1.199, "slab_gap_eV": 4.021, "highest_filled_state_shares": {"O": 0.9, "Si": 0.01, "Hf": 0.01, "Lu": 0.03, "La": 0.04}, "lowest_empty_state_shares": {"O": 0.33, "Si": 0.01, "Hf": 0.3, "Lu": 0.02, "La": 0.35}, "threshold_shift_V": -0.17, "largest_force_left_eV_per_angstrom": 0.101, "dopants": {"La": {"effective_coordination_number": 5.61, "oxygen_bond_angstrom": 2.458, "share_of_its_oxygens_on_Si": 0.53, "share_of_its_oxygens_on_Hf": 0.47}, "Lu": {"effective_coordination_number": 5.44, "oxygen_bond_angstrom": 2.203, "share_of_its_oxygens_on_Si": 0.75, "share_of_its_oxygens_on_Hf": 0.4}}, "Si_O_Si_bridges": 37, "oxygens_on_one_Si": 22, "O_O_bonds": 0}, "structure_from_the_learned_potentials": {"cell_angstrom": [10.5, 10.5, 29.0], "elements": "O O Si O O O O Si Si O O Si O O O Si O O Si Si Si O O Si O O O Si O O Si Si O O O O O Si Si O O O Si Si O O Si O O Si O O O O O O O O O Si O Si Si O O O O Si Si O O Si Hf O O O Hf Hf O O O Hf O Hf O Hf Hf O O Hf Hf O O O O Hf O O O O Hf Hf O Hf Hf O O O O O O O O O Hf Hf Hf Hf O O O O O Hf O O Hf O O O O Hf O O O Hf Hf O O O Hf O O O O Lu La O Lu O O La Lu O O O O O Lu O La La O O", "tags": "10001011101011000110110111110011001110110101000100010101111001010000100011221212111121222222212221121212211211221112122212211111111212221122122111111111111111111111", "positions_angstrom": [[9.935, 0.257, 11.363], [0.514, 7.755, 7.916], [7.578, 5.099, 5.954], [5.448, 2.96, 7.309], [1.032, 1.234, 14.251], [6.96, 9.418, 5.737], [0.368, 6.762, 12.36], [6.206, 4.322, 15.073], [2.498, 0.66, 9.34], [1.35, 4.02, 5.37], [0.498, 9.156, 13.792], [0.034, 3.964, 6.354], [1.256, 1.601, 9.636], [6.265, 3.047, 13.984], [3.249, 5.728, 5.6], [6.077, 6.374, 8.208], [7.47, 6.648, 5.381], [10.023, 6.398, 9.799], [9.039, 0.461, 10.067], [3.808, 7.034, 6.364], [5.594, 6.199, 11.204], [5.861, 4.903, 12.114], [5.039, 7.69, 5.536], [4.914, 2.036, 14.073], [2.385, 4.211, 11.476], [8.008, 9.611, 10.022], [7.689, 1.458, 10.283], [4.822, 8.093, 13.237], [6.71, 7.757, 7.641], [0.316, 5.029, 7.546], [6.783, 0.197, 9.672], [1.075, 10.257, 14.867], [4.504, 6.445, 7.738], [2.979, 3.756, 7.441], [8.462, 6.268, 11.994], [2.973, 0.292, 10.891], [9.882, 4.251, 11.336], [4.164, 3.02, 8.266], [9.926, 5.859, 11.339], [3.497, 7.161, 13.343], [4.05, 3.232, 5.118], [1.998, 5.815, 9.262], [5.555, 2.891, 5.702], [6.787, 5.738, 18.928], [9.461, 0.794, 8.548], [3.743, 1.508, 8.674], [9.966, 0.881, 7.019], [5.479, 10.389, 10.523], [0.534, 10.145, 6.706], [2.902, 4.169, 5.85], [2.411, 9.718, 8.446], [6.319, 6.265, 9.781], [6.595, 4.036, 5.19], [4.97, 5.335, 14.869], [0.008, 2.388, 6.742], [4.74, 1.521, 12.527], [4.261, 9.53, 12.742], [3.966, 6.138, 10.949], [2.474, 9.645, 15.485], [0.559, 6.25, 8.557], [9.084, 4.483, 5.789], [4.376, 0.196, 11.665], [1.488, 8.949, 7.36], [4.19, 4.01, 9.554], [8.576, 0.774, 6.209], [6.12, 1.372, 5.527], [6.996, 5.216, 7.49], [7.029, 0.372, 6.463], [3.035, 4.998, 10.204], [2.605, 8.134, 6.474], [6.599, 0.377, 8.088], [6.583, 7.89, 6.017], [1.735, 2.607, 18.509], [3.102, 8.869, 20.275], [6.573, 5.447, 23.874], [1.654, 0.199, 22.068], [4.528, 3.49, 19.848], [2.765, 8.946, 22.35], [0.28, 9.388, 19.189], [9.431, 3.697, 21.87], [0.168, 10.154, 16.279], [8.478, 6.462, 16.105], [9.087, 7.697, 17.681], [9.238, 3.564, 19.479], [4.131, 1.949, 23.839], [1.56, 9.048, 17.531], [0.179, 0.195, 23.456], [4.184, 0.199, 21.874], [9.38, 1.948, 23.83], [2.768, 1.948, 22.359], [8.015, 5.446, 22.347], [9.378, 5.451, 23.826], [6.574, 8.942, 23.875], [2.88, 2.046, 20.256], [1.322, 1.947, 23.882], [5.43, 0.193, 23.459], [4.182, 3.696, 21.875], [8.565, 8.124, 14.941], [8.613, 0.325, 18.041], [6.9, 3.694, 22.068], [3.652, 7.057, 19.325], [5.428, 7.194, 23.453], [3.656, 3.287, 18.095], [5.429, 3.695, 23.46], [8.017, 1.946, 22.352], [5.622, 6.798, 19.312], [5.679, 3.619, 16.43], [1.651, 3.697, 22.069], [6.263, 4.224, 19.276], [3.242, 5.857, 17.474], [9.429, 7.195, 21.863], [6.901, 0.195, 22.065], [1.247, 7.122, 18.819], [2.296, 0.612, 18.176], [1.18, 5.698, 17.267], [0.176, 3.696, 23.458], [8.439, 9.738, 16.357], [2.765, 5.448, 22.353], [1.321, 5.449, 23.876], [9.433, 0.2, 21.868], [3.593, 8.778, 17.865], [4.179, 7.194, 21.869], [6.574, 1.943, 23.879], [3.671, 0.216, 19.635], [8.27, 0.944, 15.472], [8.27, 5.712, 19.807], [9.402, 0.298, 19.781], [5.223, 1.409, 19.338], [1.624, 3.497, 16.689], [3.316, 5.239, 20.169], [2.279, 5.305, 14.902], [0.176, 7.196, 23.45], [0.098, 1.949, 19.477], [1.648, 7.197, 22.058], [4.131, 8.944, 23.825], [8.015, 8.945, 22.345], [3.603, 4.269, 16.201], [9.438, 2.959, 13.455], [6.899, 7.196, 22.057], [1.323, 8.943, 23.875], [9.723, 7.623, 19.561], [9.38, 8.947, 23.82], [4.129, 5.449, 23.83], [8.15, 1.967, 20.235], [7.084, 5.894, 17.361], [7.965, 4.189, 12.607], [0.745, 2.29, 11.924], [7.646, 4.999, 14.763], [3.669, 4.963, 13.14], [8.605, 3.212, 17.696], [8.416, 8.964, 20.235], [9.068, 8.554, 12.615], [4.679, 9.519, 16.01], [6.536, 9.792, 16.944], [1.147, 7.5, 16.278], [5.043, 0.987, 15.259], [10.035, 5.305, 16.12], [5.555, 8.283, 14.623], [1.565, 7.242, 14.175], [0.531, 4.415, 18.868], [6.725, 1.72, 17.497], [9.898, 2.655, 15.545], [5.851, 7.561, 12.068], [3.684, 3.077, 14.354]]}, "structure_after_r2SCAN": {"cell_angstrom": [10.5, 10.5, 29.0], "elements": "O O Si O O O O Si Si O O Si O O O Si O O Si Si Si O O Si O O O Si O O Si Si O O O O O Si Si O O O Si Si O O Si O O Si O O O O O O O O O Si O Si Si O O O O Si Si O O Si Hf O O O Hf Hf O O O Hf O Hf O Hf Hf O O Hf Hf O O O O Hf O O O O Hf Hf O Hf Hf O O O O O O O O O Hf Hf Hf Hf O O O O O Hf O O Hf O O O O Hf O O O Hf Hf O O O Hf O O O O Lu La O Lu O O La Lu O O O O O Lu O La La O O", "tags": "10001011101011000110110111110011001110110101000100010101111001010000100011221212111121222222212221121212211211221112122212211111111212221122122111111111111111111111", "positions_angstrom": [[9.947, 0.169, 11.305], [0.514, 7.755, 7.916], [7.578, 5.099, 5.954], [5.448, 2.96, 7.309], [1.117, 1.068, 14.116], [6.96, 9.418, 5.737], [0.399, 6.565, 12.291], [6.288, 4.162, 14.963], [2.505, 0.648, 9.317], [1.35, 4.02, 5.37], [0.555, 8.996, 13.628], [0.034, 3.964, 6.354], [1.259, 1.583, 9.578], [6.333, 2.893, 13.856], [3.249, 5.728, 5.6], [6.077, 6.374, 8.208], [7.47, 6.648, 5.381], [10.002, 6.372, 9.773], [9.025, 0.384, 10.037], [3.808, 7.034, 6.364], [5.621, 6.126, 11.161], [5.86, 4.801, 12.031], [5.039, 7.69, 5.536], [4.995, 1.883, 13.954], [2.393, 4.176, 11.402], [8.018, 9.522, 9.94], [7.655, 1.342, 10.316], [4.836, 7.974, 13.164], [6.71, 7.757, 7.641], [0.316, 5.029, 7.546], [6.77, 0.094, 9.653], [1.14, 10.081, 14.709], [4.504, 6.445, 7.738], [2.979, 3.756, 7.441], [8.47, 6.12, 11.934], [2.96, 0.27, 10.869], [9.877, 4.124, 11.174], [4.164, 3.02, 8.266], [9.925, 5.723, 11.271], [3.55, 7.0, 13.265], [4.05, 3.232, 5.118], [2.006, 5.836, 9.24], [5.555, 2.891, 5.702], [6.861, 5.478, 18.737], [9.461, 0.794, 8.548], [3.743, 1.508, 8.674], [9.966, 0.881, 7.019], [5.446, 10.198, 10.431], [0.534, 10.145, 6.706], [2.902, 4.169, 5.85], [2.411, 9.718, 8.446], [6.373, 6.225, 9.759], [6.595, 4.036, 5.19], [5.043, 5.162, 14.775], [0.008, 2.388, 6.742], [4.855, 1.357, 12.416], [4.224, 9.387, 12.66], [4.0, 6.127, 10.876], [2.53, 9.437, 15.313], [0.559, 6.25, 8.557], [9.084, 4.483, 5.789], [4.377, 0.056, 11.593], [1.488, 8.949, 7.36], [4.218, 4.017, 9.532], [8.576, 0.774, 6.209], [6.12, 1.372, 5.527], [6.996, 5.216, 7.49], [7.029, 0.372, 6.463], [3.045, 5.001, 10.16], [2.605, 8.134, 6.474], [6.599, 0.377, 8.088], [6.583, 7.89, 6.017], [1.814, 2.376, 18.345], [3.164, 8.613, 20.105], [6.668, 5.182, 23.687], [1.749, -0.066, 21.881], [4.607, 3.234, 19.678], [2.86, 8.681, 22.163], [0.365, 9.158, 19.016], [9.525, 3.432, 21.683], [0.227, 9.962, 16.112], [8.573, 6.262, 15.936], [9.169, 7.454, 17.522], [9.342, 3.331, 19.321], [4.225, 1.684, 23.651], [1.609, 8.842, 17.364], [0.273, -0.07, 23.268], [4.279, -0.066, 21.687], [9.474, 1.683, 23.642], [2.862, 1.683, 22.172], [8.11, 5.181, 22.159], [9.472, 5.186, 23.638], [6.669, 8.677, 23.688], [2.953, 1.793, 20.071], [1.416, 1.682, 23.695], [5.524, -0.072, 23.272], [4.276, 3.431, 21.688], [8.619, 7.932, 14.778], [8.736, 0.134, 17.841], [6.995, 3.429, 21.88], [3.709, 6.796, 19.144], [5.523, 6.929, 23.266], [3.729, 3.071, 17.93], [5.523, 3.43, 23.273], [8.111, 1.681, 22.165], [5.686, 6.526, 19.121], [5.769, 3.417, 16.298], [1.746, 3.432, 21.882], [6.336, 3.962, 19.075], [3.322, 5.657, 17.333], [9.523, 6.93, 21.676], [6.996, -0.07, 21.878], [1.334, 6.896, 18.64], [2.357, 0.401, 17.978], [1.248, 5.47, 17.064], [0.271, 3.431, 23.271], [8.486, 9.543, 16.174], [2.86, 5.183, 22.165], [1.415, 5.184, 23.689], [9.527, -0.065, 21.68], [3.656, 8.611, 17.724], [4.274, 6.929, 21.681], [6.668, 1.678, 23.692], [3.732, -0.058, 19.426], [8.317, 0.712, 15.256], [8.333, 5.458, 19.626], [9.487, 0.06, 19.592], [5.269, 1.164, 19.16], [1.704, 3.281, 16.528], [3.391, 4.981, 19.997], [2.339, 5.144, 14.824], [0.271, 6.931, 23.263], [0.19, 1.72, 19.334], [1.742, 6.932, 21.871], [4.226, 8.679, 23.638], [8.11, 8.68, 22.157], [3.692, 4.063, 16.084], [9.472, 2.796, 13.313], [6.994, 6.931, 21.87], [1.417, 8.678, 23.688], [9.819, 7.376, 19.388], [9.475, 8.682, 23.633], [4.224, 5.184, 23.643], [8.227, 1.715, 20.044], [7.174, 5.658, 17.175], [7.973, 3.999, 12.464], [0.791, 2.2, 11.834], [7.714, 4.83, 14.608], [3.721, 4.819, 13.06], [8.713, 2.99, 17.538], [8.514, 8.721, 20.048], [9.095, 8.428, 12.486], [4.73, 9.39, 15.917], [6.609, 9.622, 16.835], [1.164, 7.3, 16.128], [5.117, 0.835, 15.14], [10.106, 5.077, 15.935], [5.584, 8.149, 14.541], [1.603, 7.08, 14.052], [0.601, 4.201, 18.69], [6.821, 1.517, 17.396], [9.96, 2.448, 15.406], [5.903, 7.48, 12.02], [3.75, 2.907, 14.211]]}, "run_times": ["melt and quench of 2 cells with the learned potential PET-MAD, 64 runs (164 atoms): 2,017 to 5,329 s each on 4 vCPUs (AMD EPYC, Intel Xeon).", "r²SCAN relaxation, 128 runs (164 atoms): 129 to 757 s each on 16 vCPUs (AMD EPYC, Intel Xeon).", "HSE06 single point, 4 runs (164 atoms): 446 to 732 s each on 16 vCPUs (AMD EPYC, Intel Xeon)."]}